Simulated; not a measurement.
{"formula": "MnSn2", "space_group": "I4/mcm", "property": "lattice thermal conductivity", "of": {"temperature_K": 300}, "method": {"name": "the phonons' Boltzmann equation with three-phonon, four-phonon and isotope scattering but none by electrons or spins, and wave-like tunnelling between branches, on forces from r²SCAN", "program": "The DFT code, phono3py 4.13 and FourPhonon 1.3, with our own scripts for the force constants", "known_error": "In our test on six metals, against the lattice's part in published calculations that have the electrons' scattering, three came within 15% and three were about 2 to 4 times too high, and four carbides and nitrides that we checked for their high values were 4 to 9 times too high."}, "notes": ["The conductivity is a mean over directions, for the perfect lattice as it is at 0 K, whether or not that survives to this temperature.", "The force constants were fitted to the forces in 28 randomly displaced supercells, without the long-range forces of Born charges, which need a gap.", "In r²SCAN the crystal has no gap, or one of under 0.1 eV. Heat that electrons carry, which is most of a good metal's, is left out, and so is their scattering of phonons. In our test, InAs, InSb and black phosphorus, whose calculated gaps are under 0.1 eV, came within 13% of their measured conductivities. Cu, TiC and θ-TaN came within 15% of the lattice's part in published calculations that have that scattering, but W was 4 times as high. Al was about 2 to 3.5 times as high as published even without it. TiN, HfN, TaC and NbC, which were checked for their high values, were 4 to 9 times as high as published lattice parts.", "The strongest bonds set the cubic forces' share, which says little of a loosely held atom.", "The carriers' medians are weighted by the heat that each mode carries, and that of the free path needn't be the product of the other two. These medians follow whichever modes still carry the heat, so more scattering can raise them.", "Branches are counted from the lowest at each wavevector.", "The phonons' mesh has 2,106 wavevectors, and a listed mode's share of the heat is that of all its equivalent wavevectors together. The modes nearest Γ also stand for the longer waves that the mesh misses, so their shares, and those of the lowest frequencies, depend on the mesh.", "Tunnelling between branches is in the conductivity, and is left out of the shares of the heat and of the medians. Tunnelling isn't calculated again for any figure in grains, with one isotope or without four-phonon scattering.", "The grains' walls are taken to scatter every phonon.", "The heat capacity and the diffusivity too are the vibrations' alone.", "The supercells' electrons are smeared by 0.2 eV, which weakens any anomaly that comes from the Fermi surface.", "Wavevectors q are in the reciprocal axes of the conventional cell.", "The values leave out spin–orbit coupling.", "The remaining notes are on the crystal's structure and ground state.", "r²SCAN puts grey tin, the reference for Sn, about 0.1 eV per atom too far below white tin, the metal (against the real difference in Mehl et al., arXiv:2010.07168). So a metal's formation energy can be about 0.1 eV too high for each Sn atom, as our fit to measured intermetallics also finds, with a wide scatter. That changes its energy above the hull only where elemental Sn is a competing phase.", "r²SCAN can give a metal moments that are too large, or that the real one lacks, and can choose the wrong order.", "r²SCAN's large moments on Mn made several metals' volumes over 5% too large in our tests."], "caution": "Some of these results are doubtful; see the notes after them.", "values": {"conductivity_W_per_m_K": 2.4, "conductivity_by_axis_W_per_m_K": {"a": 2.2, "b": 2.2, "c": 2.7}, "isotopically_pure_conductivity_W_per_m_K": 2.4, "conductivity_in_100_nm_grains_W_per_m_K": 1.7, "lattice_thermal_diffusivity_mm2_per_s": 1.3, "isochoric_heat_capacity_MJ_per_m3_K": 1.91, "heat_carriers": {"median_free_path_nm": 29, "median_speed_km_per_s": 1.9, "median_lifetime_ps": 11, "percent_of_heat_capacity_that_carries_half_the_heat": 0.91}, "frequency_below_which_heat_is_carried_cm-1": {"50%": 42, "90%": 105}, "percent_of_heat_by_frequency_cm-1": {"0 to 20": 19, "20 to 40": 28, "40 to 60": 22, "60 to 80": 12, "80 to 100": 8, "100 to 120": 3, "120 to 140": 1, "140 to 160": 3, "over 160": 5}, "percent_of_heat_by_branch": {"1": 23, "2": 21, "3": 30, "4": 4, "5": 3, "6": 3, "7 to 18": 15}, "modes_that_carry_the_most_heat": [{"branch": 3, "at": "q = (1/9, 0, 0)", "equivalent_wavevectors": 4, "frequency_cm-1": 21, "speed_km_per_s": 3.7, "lifetime_ps": 58, "percent_of_heat": 4.3}, {"branch": 1, "at": "q = (1/9, 0, 1/13)", "equivalent_wavevectors": 8, "frequency_cm-1": 16, "speed_km_per_s": 2.1, "lifetime_ps": 91, "percent_of_heat": 3.5}, {"branch": 3, "at": "q = (1/9, 0, 1/13)", "equivalent_wavevectors": 8, "frequency_cm-1": 26, "speed_km_per_s": 3.5, "lifetime_ps": 30, "percent_of_heat": 3.3}, {"branch": 3, "at": "q = (0, 0, 1/13)", "equivalent_wavevectors": 2, "frequency_cm-1": 17, "speed_km_per_s": 3.6, "lifetime_ps": 110, "percent_of_heat": 3.1}, {"branch": 1, "at": "q = (1/9, 0, 0)", "equivalent_wavevectors": 4, "frequency_cm-1": 12, "speed_km_per_s": 2.1, "lifetime_ps": 88, "percent_of_heat": 2.1}, {"branch": 2, "at": "q = (1/9, 1/9, 0)", "equivalent_wavevectors": 4, "frequency_cm-1": 18, "speed_km_per_s": 2.2, "lifetime_ps": 99, "percent_of_heat": 2.1}, {"branch": 1, "at": "q = (1/9, 1/9, 1/13)", "equivalent_wavevectors": 8, "frequency_cm-1": 20, "speed_km_per_s": 2.1, "lifetime_ps": 54, "percent_of_heat": 1.8}, {"branch": 3, "at": "q = (2/9, 1/9, 1/13)", "equivalent_wavevectors": 16, "frequency_cm-1": 48, "speed_km_per_s": 3.4, "lifetime_ps": 9.8, "percent_of_heat": 1.5}], "heat_capacity_weighted_anharmonic_linewidth_percent_of_frequency": 2.6, "cubic_forces_at_classical_thermal_displacements_percent_of_harmonic": 23, "four_phonon_percent_of_heat_carrying_phonons_scattering": 12, "tunnelling_percent_of_conductivity": 5}, "structure": {"cell": {"a": 6.734, "c": 5.577}, "sites": [["Mn", "4a", 0, 0, 0.25], ["Sn", "8h", 0.1656, 0.6656, 0]], "relaxed_in": "r²SCAN", "starting_structure": "a measured one from the Crystallography Open Database"}, "ground_state": {"method": "r²SCAN", "program": "dft", "energy_above_hull_meV_per_atom": 49, "magnetic_order": "antiferromagnetic"}, "notes_on_the_results": {"notes": ["The forces are those of the antiferromagnetic state that was calculated, at 0 K. Its spins then have less symmetry than the crystal, so the fit averages the force constants over their domains, and misses the harmonic forces by 8.0%. Heat that the spins carry is left out, and so is their scattering of phonons. That scattering would lower the lattice's part, above all where the spins are disordered.", "The conductivity would be 17% higher without four-phonon scattering, and 1% lower in the relaxation-time approximation.", "Our own correction for the longest sound waves, which phono3py's mesh samples poorly, gives 10% of the conductivity.", "A separate calculation of its harmonic spectrum, by frozen waves, found no imaginary mode at its own wavevectors.", "The remaining notes are on the crystal's structure and ground state.", "Its volume ends 6% larger than in the measured structure from which it began, which is beyond the usual error.", "In its magnetic order, a distortion shifts atoms by up to 0.03 Å, which is averaged out in the structure that is given."]}, "run_times": {"this_property": ["Drawing of randomly displaced supercells: 1 s on 4 vCPUs (Intel Xeon).", "r²SCAN single point, 16 runs (spin-polarised): from 9.5 min (120 atoms, 2×2×2 k-mesh) to 58 min (120 atoms, 16 k-points) on 32 vCPUs (AMD EPYC), summing to 6.8 h.", "r²SCAN single point, 16 runs (spin-polarised): from 11 min (72 atoms, 18 k-points) to 75 min (120 atoms, 8 k-points) on 16 vCPUs, summing to 11 h.", "phono3py and FourPhonon, phonon Boltzmann transport with three-phonon scattering and randomly sampled four-phonon processes, after a fit of force constants to given forces (6 atoms, 2,106 three-phonon q-points): 2.1 min on 16 vCPUs (Intel Xeon).", "Together these used 395 vCPU-hours."]}}